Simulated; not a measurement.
{"formula": "AgMg3Cl8", "space_group": "C2/m", "property": "magnetic ground state among collinear orders", "method": {"name": "r²SCAN+rVV10", "program": "dft", "known_error": "On insulators without a U in our tests, it told rightly whether a magnet has a net moment or is an antiferromagnet in 124 of 135, missed measured ordered moments by 0.4 μB on average, and gave an order to 9 of 22 that really have none. Its competing phases and elements may have used any of our builds. Put on one zero, their energies agreed within 0.13 meV per atom in nine of ten, but about one magnetic run in fifty ended in another state."}, "notes": ["The moments are spins alone, and a site's is that within a sphere whose radius is about 0.4 of its atom's shortest bond.", "A label such as Cl3 counts that element's sites, in the structure's order.", "Without a U, the gap in r²SCAN+rVV10 of a compound with moments on an open d shell can be several times too narrow."], "caution": "Some of these results are doubtful; see the notes after them.", "values": {"magnetic_order": "antiferromagnetic", "kind_of_order_is_decided_in_this_method": true, "net_moment_μB_per_formula_unit": 0.0, "site_moments_μB": {"Ag": [0.38, -0.38], "Cl3": [0.12, -0.12]}, "list_of_orders_from_another_structure_or_filling": [{"order": "parallel spins", "energy_meV_per_magnetic_atom": 0}, {"order": "spins opposed in all of the Ag–Ag pairs at 7.17 Å and all at 7.22 Å", "energy_meV_per_magnetic_atom": 3.5}, {"order": "the ground state's order (spins opposed in half of the Ag–Ag pairs at 7.17 Å and all at 7.22 Å)", "energy_meV_per_magnetic_atom": 8.5}, {"order": "spins opposed in half of the Ag–Ag pairs at 7.17 Å and none at 7.22 Å", "energy_meV_per_magnetic_atom": 8.5}]}, "structure": {"cell": {"a": 12.928, "b": 7.194, "c": 7.126, "beta": 125.44}, "sites": [["Ag", "2a", 0, 0, 0], ["Mg", "2b", 0, 0.5, 0], ["Mg", "4e", 0.25, 0.25, 0], ["Cl", "4i", 0.2662, 0, 0.2484], ["Cl", "4i", 0.261, 0, 0.7645], ["Cl", "8j", 0.0074, 0.2482, 0.7649]], "relaxed_in": "r²SCAN+rVV10", "starting_structure": "a calculated one from the Alexandria database"}, "ground_state": {"method": "r²SCAN+rVV10", "program": "dft", "energy_above_hull_meV_per_atom": 18}, "notes_on_the_results": {"notes": ["By their coarse meshes of k-points, the list's energies can be several meV off.", "The runs in the list of orders had another structure, spin state or filling of the orbitals than the ground state, so their energies don't measure the coupling of its spins.", "Spins are opposed in all of the Ag–Ag pairs at 7.13 Å and in all at 7.19 Å. The spins form alternating (−1 1 1) layers, 5.1 Å apart. With its spins parallel, the net moment is 1.00 μB per formula unit, which counts the spin outside the spheres too.", "This is the lowest state found from 12 collinear starts. The list's distances and energies, per Ag, are from rougher runs with fewer k-points, on the structure to which parallel spins first relaxed. With the two compared states relaxed and with the full k-points, this state lies 5.3 meV per Ag below parallel spins. The list leaves out further states, from +9.1 up.", "This order ends lower than in the list, after a relaxation that strains the crystal by up to 2.2% and shifts atoms by up to 0.12 Å.", "Parallel spins gain 42 meV per Ag by a distortion that changes the crystal's symmetry, to which an opposed order led, and the comparison allows for that."]}}